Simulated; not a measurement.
{"formula": "La2YCoSn", "space_group": "P4/mmm", "property": "relaxed structure and formation energy", "method": {"name": "r²SCAN", "program": "dft", "known_error": "On alloys and other crystals with few anions or none in our tests, it missed measured formation enthalpies by 0.05 eV per atom and volumes by 1.5% on average. Its competing phases and elements may have used any of our builds. Put on one zero, their energies agreed within 0.13 meV per atom in nine of ten, but about one magnetic run in fifty ended in another state."}, "notes": ["A learned potential took the relaxation's first steps, and DFT finished it. No distortion of lower symmetry was looked for, except any that an order of spins or orbitals brings, so the crystal may be unstable against one.", "The values with spin–orbit coupling rest on a further run, with no atom moved. All the others leave it out.", "The hull is built from a list of measured and predicted phases of these elements, in the same method. Most of those were relaxed by a learned potential and then loosely by DFT, which in a few left the potential's cell as it was.", "In our tests the cohesive energies of 22 transition metals missed by 0.4 eV per atom on average, and a compound carries its elements' errors in proportion.", "The states at the Fermi level are averaged over about 0.1 eV.", "Our list of phases has no other structure of this formula, so none was compared.", "r²SCAN puts the magnetic metals Cr, Fe and Co too low in energy beside many of their compounds, so one that has been made can seem unstable, most of all where that element is among its competing phases. In our tests, the formation energies of CoSb, Co₂P, Zr₂Co, HfCo₂, FeGe, FeSi and Cr₃Si lay about 0.1 to 0.2 eV per atom above measured ones, but those of Pt's alloys with Cr or Fe (CrPt₃, FePt, FePt₃ and Fe₃Pt) lay about as far below. r²SCAN puts grey tin, the reference for Sn, about 0.1 eV per atom too far below white tin, the metal (against the real difference in Mehl et al., arXiv:2010.07168). So a metal's formation energy can be about 0.1 eV too high for each Sn atom, as our fit to measured intermetallics also finds, with a wide scatter. That changes its energy above the hull only where elemental Sn is a competing phase."], "structure": {"cell": {"a": 5.077, "c": 5.486}, "sites": [["La", "2e", 0, 0.5, 0.5], ["Y", "1a", 0, 0, 0], ["Co", "1b", 0, 0, 0.5], ["Sn", "1c", 0.5, 0.5, 0]], "relaxed_in": "r²SCAN", "before_relaxation": {"source": "a calculated one from the Alexandria database", "space_group": "P4/mmm", "cell": {"a": 5.143, "c": 5.418}, "sites": [["La", "2e", 0, 0.5, 0.5], ["Y", "1a", 0, 0, 0], ["Co", "1b", 0, 0, 0.5], ["Sn", "1c", 0.5, 0.5, 0]]}}, "values": {"formation_energy_eV_per_atom": -0.444, "energy_above_hull_meV_per_atom": 58, "cohesive_energy_eV_per_atom": 4.44, "band_gap_eV": 0.0, "states_at_fermi_level_per_eV_per_atom": 0.51, "unenhanced_sommerfeld_coefficient_mJ_per_K2_per_mol_of_atoms": 1.21, "density_g_per_cm3": 6.39, "volume_Å3_per_atom": 28.28, "magnetic_order": "none", "formation_energy_with_spin_orbit_eV_per_atom": -0.443, "band_gap_with_spin_orbit_eV": 0.0, "states_at_fermi_level_with_spin_orbit_per_eV_per_atom": 0.52, "dimensions_of_bonding": 3, "is_polar": false, "nearest_neighbours_Å": {"La–Co": 2.54, "Y–Co": 2.74, "Y–Sn": 3.59}, "neighbours": {"La": "2 Co at 2.54 Å (180° apart), 4 La at 3.59 Å, 4 Y at 3.74 Å and 4 Sn at 3.74 Å", "Y": "2 Co at 2.74 Å (180° apart), 4 Sn at 3.59 Å and 8 La at 3.74 Å", "Co": "4 La at 2.54 Å and 2 Y at 2.74 Å", "Sn": "4 Y at 3.59 Å and 8 La at 3.74 Å [cuboctahedron]"}, "lowest_mixture_of_other_formulas": [{"formula": "La5CoSn2", "space_group": "Pbam", "share_of_atoms": 0.533, "formation_energy_eV_per_atom": -0.593, "structure_is_by_analogy": true}, {"formula": "YCo", "space_group": "R-3m", "share_of_atoms": 0.267, "formation_energy_eV_per_atom": -0.116, "structure_is_from": "the Materials Project"}, {"formula": "LaYSn", "space_group": "I4/mmm", "share_of_atoms": 0.2, "formation_energy_eV_per_atom": -0.771, "structure_is_from": "Alexandria"}], "energy_above_that_mixture_meV_per_atom": 58}, "notes_on_the_results": {"notes": ["The formation energy is relative to double hcp La, hcp Y (ferromagnetic in r²SCAN, unlike the real metal; the moments lower that metal by about 40 meV per Y atom), ferromagnetic fcc Co (lower in r²SCAN than its usual form) and grey Sn.", "No lower state came from starting with parallel spins."]}, "run_times": {"relaxation_and_ground_state": ["The learned potential PET-OMat, first guess at the structure, which DFT may not use (5 atoms): 8 s on 4 vCPUs (AMD EPYC).", "r²SCAN single point, 5 runs (5 atoms): from 8 s (250 k-points, light settings) to 14 s (250 k-points, spin-polarised, light settings) on 4 vCPUs (AMD EPYC), summing to 54 s.", "r²SCAN relaxation (5 atoms, 250 k-points, 5 steps): 13 s on 4 vCPUs (AMD EPYC).", "r²SCAN single point with band energies (5 atoms, 320 k-points, bands at 165 k-points): 14 s on 4 vCPUs (AMD EPYC).", "r²SCAN single point with density of states (5 atoms, 128 k-points, 1,024-point k-mesh for the density of states): 13 s on 4 vCPUs (AMD EPYC).", "r²SCAN+SOC single point with density of states (5 atoms, 128 k-points, 1,024-point k-mesh for the density of states): 14 s on 16 vCPUs (AMD EPYC).", "Together these used 11 vCPU-minutes."]}}